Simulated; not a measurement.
{"formula": "SrRh2Ga9", "space_group": "P6/mmm", "property": "optical response and colour of a metal", "method": {"name": "r²SCAN", "program": "dft", "known_error": "In our tests on 21 metals, its reflectance near 633 nm missed the measured one by 4 percentage points in the median, but by 19 to 28 in copper, TiN and AuAl₂, and in an earlier test by 38 in VN."}, "notes": ["The spectrum is that of independent particles, without local fields or spin–orbit coupling. The free electrons' damping isn't calculated, but taken as 0.1 eV. The transitions between bands are smeared by 0.1 eV, and their lifetimes, which would smooth peaks and dips, are left out.", "A reflectance is a flat surface's at normal incidence, and the colour is that of its mirror reflection in daylight. They and ε are means over polarisations. The film is free-standing and has that mean ε, and the sunlight is AM1.5G. The sphere is far smaller than the wavelength, and a value for a range is a mean over photon energy.", "The lowest plasmon is taken as the first energy at which ε₁ rises through zero with an ε₂ under 2, or under 5 if that zero is sharp. The strongest peak of energy loss can lie far higher. Over 8 eV ε₁ often grazes zero, so the plasmon can be many eV wide, and another zero could have counted. Its energy hasn't been tested against measurement."], "structure": {"cell": {"a": 8.088, "c": 3.912}, "sites": [["Sr", "1a", 0, 0, 0], ["Rh", "2c", "1/3", "2/3", 0], ["Ga", "3f", 0.5, 0, 0], ["Ga", "6m", 0.2039, 0.4078, 0.5]], "relaxed_in": "r²SCAN", "starting_structure": "a calculated one from the Alexandria database"}, "values": {"unscreened_plasma_energy_of_free_electrons_eV": 3.31, "least_unscreened_plasma_energy_over_polarisations_eV": 3.06, "polarisation_of_plasmon_and_onset": "along c", "lowest_plasmon_eV": 14.32, "interband_onset_eV": null, "reflectance_percent": {"450 nm": 64, "550 nm": 61, "633 nm": 65, "650 nm": 66}, "permittivity_at_633_nm": {"ε1": -4.2, "ε2": 40}, "interband_ε2": {"0.5 eV": 12, "0.75 eV": 19, "1 eV": 22, "1.25 eV": 29, "1.5 eV": 41, "2 eV": 38, "3 eV": 16, "5 eV": 7.4}, "plasmonic_quality_−ε1/ε2_at_633_nm": 0.1, "colour_CIELAB": {"L*": 83, "a*": 2, "b*": -1, "C*": 2}, "sunlight_absorbed_by_an_opaque_piece_percent": 40, "daylight_through_a_10_nm_film_percent": 13, "width_of_hyperbolic_range_eV": 0.0, "absorption_of_a_small_sphere_in_water_um2_per_um3": {"400 to 700 nm": 10, "700 to 1350 nm": 2.3}, "mean_interband_ε2_from_800_to_2500_nm": 25}, "ground_state": {"method": "r²SCAN", "program": "dft", "energy_above_hull_meV_per_atom": 37, "magnetic_order": "none"}, "notes_on_the_results": {"notes": ["The free electrons' plasma energy is 3.31 eV (3.1 across c and 3.8 along c). The plasmon is given for light polarised along c, where the crystal conducts best. That polarisation's ε₁ first rises through zero at 0.62 eV, but with an ε₂ of 13 that is too damped to count as a plasmon. The lowest zero that is sharp, or has little loss, is the plasmon at 14.32 eV.", "Up to 8 eV, the mean ε₂ of the transitions between bands has a local peak of 52 at 1.8 eV. For light polarised along c, the ε₂ of the transitions between bands is already over 1 at 0.3 eV, the lowest energy that is looked at, so no onset is given. A clear window, in which it stays under 1 just above the plasmon, is looked for only where the plasmon lies under 5 eV.", "At 633 nm, by axis, ε is −5.2 + 48i across c and −2.1 + 24i along c. Depending on the polarisation, it reflects 68% across c and 58% along c, a contrast of 10 points.", "The absorption of a small sphere of it in water has no strong, clear peak between 0.5 and 5 eV, but rises to 71 μm² per μm³ by 5 eV. The sphere's plasmon needs ε₁ near −3.5 and a small ε₂.", "From 2.05 eV to 2.54 eV, ε₁ is negative for one polarisation and positive for another, and that is the widest of several such stretches. But to count as hyperbolic it has to be larger in size than ε₂ in both, and no such range is 0.05 eV wide. Within that stretch it comes nearest at 2.24 eV, where ε is −8.9 + 34i across c and 5.2 + 21i along c."]}, "run_times": {"this_property": ["r²SCAN single point with independent-particle optics (12 atoms, 297 k-points, 161 bands, k·p interpolation between the k-points): 2.1 min on 4 vCPUs (AMD EPYC)."]}}